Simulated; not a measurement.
{"formula": "Ca3PuN4", "space_group": "C2/m", "property": "band gap", "method": {"name": "HSE06, without phonons or spin–orbit coupling", "program": "dft", "known_error": "We have no test on such magnets, and in our tests on four magnetic dioxides of actinides HSE06 missed the measured gap by 0.3 eV on average."}, "notes": ["The least direct gap is taken within one spin.", "HSE06 with spin–orbit coupling isn't set up here for magnets.", "Spin–orbit coupling, which is left out, splits a partly filled f shell, and may change this gap markedly.", "Coordinates of k are in the reciprocal axes of the conventional cell.", "The remaining notes are on the crystal's structure and ground state.", "A partly filled 5f shell has several states in r²SCAN, and a calculation can end in one that is up to 0.1 eV per atom above the lowest, with another gap and another ranking of the magnetic orders. An order of the 5f electrons can distort a crystal far more here than it really does: in our tests it strained a cubic one by 3.5%.", "r²SCAN puts the filled 5f levels of plutonium too high and the empty ones too low, so the real gap may be much wider than r²SCAN's.", "r²SCAN can choose the wrong magnetic order, or give one to a crystal that really has none."], "caution": "The crystal's structure or ground state is in some doubt; see the notes after the results.", "values": {"band_gap_eV": 0.96, "gap_type": "between opposite spins", "valence_top_at": "Γ", "conduction_bottom_at": "zone-boundary point k = (0.5, 0.5, −0.5)", "least_direct_gap_eV": 1.77, "least_direct_gap_at": "zone-boundary point k = (0.5, 0.5, −0.5)", "band_gap_with_spin_orbit_eV": null}, "structure": {"cell": {"a": 10.912, "b": 4.904, "c": 9.748, "beta": 116.52}, "sites": [["Ca", "4i", 0.2505, 0, 0.3778], ["Ca", "4i", 0.2517, 0, 0.8734], ["Ca", "4i", 0.4947, 0, 0.2482], ["Pu", "2a", 0, 0, 0], ["Pu", "2c", 0, 0, 0.5], ["N", "2b", 0, 0.5, 0], ["N", "2d", 0, 0.5, 0.5], ["N", "4i", 0, 0, 0.2789], ["N", "4i", 0.2013, 0, 0.6003], ["N", "4i", 0.2033, 0, 0.1021]], "relaxed_in": "r²SCAN", "starting_structure": "a calculated one, made by putting other elements into a structure from the Materials Project or the Crystallography Open Database and relaxing it with the learned potential PET-OMat"}, "ground_state": {"method": "r²SCAN", "program": "dft", "energy_above_hull_meV_per_atom": 0, "band_gap_eV": 0.28, "band_gap_with_spin_orbit_eV": 0.0, "magnetic_order": "ferrimagnetic"}, "notes_on_the_results": {"notes": ["The valence top is in the majority spin, and the conduction bottom in the other.", "The remaining notes are on the crystal's structure and ground state.", "The crystal's relaxation began in space group I4/mmm with 8 atoms in the primitive cell, and didn't keep that symmetry.", "The ground state's moments on plutonium are the spins alone, without the orbital moments that spin–orbit coupling brings. The real moments on plutonium, and their order, may be quite different, or they may vanish."]}, "run_times": {"this_property": ["HSE06 single point with band energies, 2 runs (16 atoms, 30 k-points, bands at 5 k-points, spin-polarised): 5.3 to 6.0 min each on 16 vCPUs (Intel Xeon).", "PBEsol+U single point, 2 runs (16 atoms, 15 k-points, spin-polarised): 15 to 17 s each on 4 vCPUs (Intel Xeon).", "PBEsol+U search for the lowest filling of the orbitals (16 atoms, 15 k-points, spin-polarised, light settings): 6.1 min on 4 vCPUs (Intel Xeon).", "Together these used 3.5 vCPU-hours."]}}